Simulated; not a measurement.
{"formula": "MgSnAsP", "space_group": "I2_12_12_1", "property": "point defect", "of": {"defect": "Al on Sn's site"}, "method": {"name": "r²SCAN+rVV10 supercell at one k-point, searched from several starting structures in PBEsol, corrected for its size, and set against HSE06's band edges", "program": "VASP 6.6.1, with our DFT code for the band edges and the permittivity, and pydefect 0.10.1 for the correction", "known_error": "Twenty-four acceptors' levels were 0.26 eV from measured ones on average, and mostly too deep; formation energies were 0.5 eV off for Schottky and Frenkel pairs, nearly all in halides, and a like calculation of neutral oxygen vacancies was 0.8 eV off."}, "notes": ["Charges from +1 to −1 were calculated, in a supercell of 48 atoms whose images lie 11.1 Å apart. There, at one mean-value k-point, away from Γ, VASP relaxed eight defect structures with PBEsol, and then, with r²SCAN+rVV10, the best at each charge that the defect held. A relaxation stops, often at its first step in the second functional, once it is predicted to gain under 4 meV more in the first or 8 meV in the second, and that gain is counted. One that runs out of steps may have up to 50 meV left. The size correction (after Kumagai and Oba) uses a static permittivity of 10.9 to 11.8 by axis.", "Only the nearest neighbours are listed, so longer bonds may be left out.", "The remaining notes are on the crystal's structure and ground state.", "The gap in r²SCAN+rVV10 is typically 20 to 30% too narrow, by our tests."], "structure": {"cell": {"a": 5.934, "b": 6.011, "c": 11.674}, "sites": [["Mg", "4c", 0, 0.25, 0.1169], ["Sn", "4c", 0, 0.25, 0.6235], ["As", "4a", 0.7562, 0, 0.25], ["P", "4b", 0.25, 0.9916, 0]], "relaxed_in": "r²SCAN+rVV10", "starting_structure": "a calculated one from the Open Quantum Materials Database"}, "values": {"host_band_gap_eV": 1.71, "stable_charges": [0, -1], "transition_levels": [{"charges": "0/-1", "above_valence_band_eV": 0.04, "below_conduction_band_eV": 1.67, "kind": "shallow acceptor"}], "formation_energy_with_fermi_level_at_valence_band_top_eV": {"+1": 1.57, "0": 1.49, "-1": 1.53}, "formation_energy_with_fermi_level_in_mid_gap_eV": 0.67, "growth_for_these_energies": {"favours_the_defect": "most", "chemical_potentials_from_elements_at_0_K_eV": {"Al": -1.27, "Sn": -0.02}, "in_equilibrium_with": ["solid Mg₃P₂ from the Materials Project", "solid MgP₄ from the Materials Project", "solid MgSnAs₂ from the Materials Project", "solid AlP from the Materials Project"]}}, "ground_state": {"method": "r²SCAN+rVV10", "program": "our DFT code", "energy_above_hull_meV_per_atom": 3, "magnetic_order": "none"}, "notes_on_the_results": {"notes": ["Aligned by the mean electrostatic potential, HSE06's valence-band top lies 0.22 eV below r²SCAN+rVV10's, and its conduction-band bottom 0.11 eV above r²SCAN+rVV10's, whose gap is 1.38 eV with the supercell's settings. These values leave out spin–orbit coupling, which narrows the ground state's gap by 0.04 eV. Unless it is said below, a deep level stays put while those edges move, so its depth changes by that edge's shift.", "The level (0/−1) is shallow: no deeper state of its hole was found by a search that began in PBEsol, and a hydrogen-like model with a calculated band mass of 0.39 free-electron masses binds it by roughly 0.042 eV. No positive state was found to be stable in the gap (though the crossing (+1/−1) lies only 0.02 eV inside the valence band).", "At a charge of −1, it has 2 P at 2.38 Å and 2 As at 2.46 Å, where Sn had 2 P at 2.53 Å and 2 As at 2.60 Å.", "At a charge of +1 it or the atoms near it can rearrange, but the best such structure that was found misses being stable by 0.08 eV where it comes nearest: it has 2 As at 2.38 Å and 2 P at 2.39 Å, where Sn had 2 P at 2.53 Å and 2 As at 2.60 Å, and lies 0.4 Å off the site, and 2 P atoms have moved 0.9 to 1.0 Å off their sites.", "These energies put the crystal 3 meV per atom above its competing phases of other formulas, which is within the functional's error, so it is taken as level with them, which narrows the chemical potentials' range or fixes them.", "With the Fermi level less than 0.18 eV below the conduction-band bottom its energy is below zero, so it would form until it had pushed the Fermi level back."]}, "run_times": {"this_property": ["Our DFT code, r²SCAN single point, 2 runs (8 atoms): 4 s (48 k-points) and 14 s (200 k-points) on 4 vCPUs.", "Our DFT code, r²SCAN single point with band energies, 3 runs (8 atoms): from 5 s (5×5×5 k-mesh, bands at 4 k-points) to 22 s (48 k-points, bands at 76 k-points) on 4 vCPUs, summing to 41 s.", "Our DFT code, HSE06 single point with band energies (8 atoms, 75 k-points, bands at 3 k-points): 69 s on 16 vCPUs (AMD EPYC).", "Our DFT code, r²SCAN DFPT Γ-point phonons, permittivity and Born charges with their ground state (8 atoms, 135 k-points, 540-point k-mesh for the density and further k-points of its own for the field's response): 82 s on 16 vCPUs (AMD EPYC).", "pydefect, finite-size charge corrections, 7 runs: 2 to 3 s each on 4 vCPUs (AMD EPYC), summing to 15 s.", "Its runs, timed or not, include those on the perfect crystal, and any on an element, but not those behind its hull of competing phases."]}}